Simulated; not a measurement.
{"formula": "MgSiO3", "space_group": "R-3", "property": "point defect", "of": {"defect": "Yb on Mg's site"}, "method": {"name": "r²SCAN supercell at one k-point, searched from several starting structures in PBEsol, corrected for its size, and set against HSE06's band edges", "program": "VASP 6.6.1, with our DFT code for the band edges and the permittivity, and pydefect 0.10.1 for the correction", "known_error": "Levels of a 4f shell weren't checked against measurement, but in r²SCAN Eu's lay 1.1 and 2.9 eV nearer the valence band, in two crystals, than an empirical model of spectra puts them; formation energies were 0.5 eV off for Schottky and Frenkel pairs, nearly all in halides, and a like calculation of neutral oxygen vacancies was 0.8 eV off."}, "notes": ["Charges from +4 to −2 were calculated, in a supercell of 80 atoms whose images lie 9.5 Å apart. There, at one mean-value k-point, away from Γ, VASP relaxed 26 defect structures with PBEsol, and then, with r²SCAN, the best at each charge that the defect held. A relaxation stops, often at its first step in the second functional, once it is predicted to gain under 4 meV more in the first or 8 meV in the second, and that gain is counted. One that runs out of steps may have up to 50 meV left. The size correction (after Kumagai and Oba) uses a static permittivity of 9.2 to 9.3 by axis.", "Where Yb has a partly filled d or f shell, its levels are less sure, since r²SCAN misplaces such a shell. Spin–orbit coupling is left out, though it is strong in the f shell of Yb.", "The remaining notes are on the crystal's structure and ground state.", "The gap in r²SCAN is typically 20 to 30% too narrow, by our tests."], "caution": "Some of these results are doubtful; see the notes after them.", "structure": {"cell": {"a": 4.731, "c": 13.562}, "sites": [["Mg", "6c", 0, 0, 0.1404], ["Si", "6c", 0, 0, 0.3422], ["O", "18f", 0.0113, 0.3807, 0.9264]], "relaxed_in": "r²SCAN", "starting_structure": "a calculated one from the Materials Project"}, "values": {"host_band_gap_eV": 8.13, "stable_charges": [2, 1, 0], "transition_levels": [{"charges": "+2/+1", "above_valence_band_eV": 0.53, "below_conduction_band_eV": 7.6}, {"charges": "+1/0", "above_valence_band_eV": 4.67, "below_conduction_band_eV": 3.46}], "formation_energy_with_fermi_level_at_valence_band_top_eV": {"+2": -2.97, "+1": -2.44, "0": 2.23}, "formation_energy_with_fermi_level_in_mid_gap_eV": 1.63, "growth_for_these_energies": {"favours_the_defect": "most", "chemical_potentials_from_elements_at_0_K_eV": {"Yb": -2.47, "Mg": -1.71}, "in_equilibrium_with": ["the phases into which the crystal would decompose, in its place", "solid SiO₂ from the Materials Project", "solid Mg₂SiO₄ from the Materials Project", "solid YbMgSi₂O₆ (structure by analogy)"]}, "unpaired_electrons": {"+2": 2, "+1": 1, "0": 0}, "capture_of_a_carrier": {"charge_before": 0, "captures": "hole", "zero_phonon_line_eV": 4.67, "relaxation_energy_eV": 1.0, "mean_phonon_energy_meV": 91, "huang_rhys_factor": 11.1, "classical_barrier_to_nonradiative_capture_eV": 3.35, "emission_peak_if_radiative_eV": 3.67, "emission_width_at_300_K_eV": 0.73}}, "ground_state": {"method": "r²SCAN", "program": "our DFT code", "energy_above_hull_meV_per_atom": 109, "magnetic_order": "none"}, "notes_on_the_results": {"notes": ["Aligned by the mean electrostatic potential, HSE06's valence-band top lies 0.89 eV below r²SCAN's, and its conduction-band bottom 0.16 eV above r²SCAN's, whose gap is 7.09 eV with the supercell's settings. Unless it is said below, a deep level stays put while those edges move, so its depth changes by that edge's shift.", "At a charge of 0, it has 6 O at 2.13 to 2.35 Å, where Mg had 6 O at 1.99 to 2.17 Å. At a charge of +1, with one unpaired electron and 94% of the atoms' spin on one Yb, it has 6 O at 2.07 to 2.27 Å, where Mg had 6 O at 1.99 to 2.17 Å. At a charge of +2, with two unpaired electrons and 55% of the atoms' spin on one Yb, it has 6 O at 2.06 to 2.23 Å, where Mg had 6 O at 1.99 to 2.17 Å.", "These energies put the crystal 102 meV per atom above its competing phases of other formulas, so it is taken as level with them, which narrows the chemical potentials' range or fixes them.", "At a charge of 0 the defect can capture a hole from the valence-band top, which frees 4.67 eV. The atoms then move, by 1.2 amu^½ Å in mass-weighted distance, and give 1.00 eV to phonons, so the emission peaks at 3.67 eV. Of that relaxation, 0.48 eV is the correction for the cell's size, mostly for the ions' polarisation beyond it. The motion and its forces are only those within the cell. By the forces that set off that motion, the phonons' mean energy is 91 meV, and so the Huang–Rhys factor is 11. That makes the band 0.71 eV wide at half its height in the cold, and 0.73 eV at 300 K. The two states' parabolas cross 3.4 eV up, which is the classical barrier to capture without light. Any error in HSE06's gap passes into these energies. Stiff modes rule the phonons' mean energy, so the Huang–Rhys factor is a lower bound. This isn't the light of a transition within Yb's own d or f shells, which wasn't calculated. The hole is taken from its band's edge, though by this method it first traps itself in this crystal, by 0.93 eV, which would lower the zero-phonon line by as much. In our tests in GaN, this method's emission peaks were 0.15 to 0.9 eV too low.", "With the Fermi level at the valence-band top, the formation energy is −1.22 eV at a charge of +4. By these runs that charge is never stable, and in a larger cell the defect may not keep it.", "O₂ is taken as no richer than at 1000 K and 1 bar, and all else is at 0 K. With the Fermi level less than 2.44 eV above the valence-band top its energy is below zero, so it would form until it had pushed the Fermi level back. No growth is in equilibrium with so unstable a crystal. Its own atoms' chemical potentials are on average 0.10 eV higher than those that are used, and one element's may be many times that, which would shift the formation energies, but not the levels.", "The level (+2/+1) lies inside r²SCAN's own valence band, and would leave the gap if it moved with that edge to HSE06's. By this method, the last hole at a charge of +2 is bound hardly more deeply, if at all, than one that traps itself in the perfect crystal, which gains 0.93 eV with its self-interaction avoided. So it may belong or pass to the host, and that charge may not be stable. Each charge's spin was chosen at a k-point that splits degenerate levels, and in PBEsol unless another came close there, so a higher one may be the true one. An electron that might trap itself beside it wasn't sought. Only the nearest neighbours are listed, so longer bonds may be left out. HSE06 often makes so wide a gap too narrow, by a few tenths of an eV or, in the widest, by over 2 eV, so levels may lie further from one edge or both than is given, and one just inside the true gap may be missed. The edges' error also passes into the formation energies of charged states, and of those with a shallow or localised carrier.", "The remaining notes are on the crystal's structure and ground state.", "The crystal lies 109 meV per atom above another structure of this formula, a measured one (COD 1548551) in space group P2_1/c."]}, "run_times": {"this_property": ["Our DFT code, r²SCAN single point (10 atoms, 100 k-points): 5 s on 4 vCPUs (AMD EPYC).", "Our DFT code, HSE06 single point with band energies (10 atoms, 4×4×4 k-mesh, bands at 1 k-point): 11 s on 16 vCPUs (AMD EPYC).", "Our DFT code, r²SCAN single point with band energies (10 atoms, 6×6×6 k-mesh, bands at 4 k-points): 7 s on 4 vCPUs (AMD EPYC).", "Our DFT code, r²SCAN DFPT Γ-point phonons, permittivity and Born charges with their ground state (10 atoms, 100 k-points, further k-points of its own for the field's response): 11 s on 16 vCPUs (AMD EPYC).", "pydefect, finite-size charge corrections, 30 runs: 2 to 3 s each on 4 vCPUs (AMD EPYC), summing to 68 s.", "Its runs, timed or not, include those on the perfect crystal, and any on an element, but not those behind its hull of competing phases."]}}